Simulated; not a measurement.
{"subject": "Diffusion of one Mg adatom on Si(100)-(2×1), with one OH and one H on each dimer, and every OH on the same side of the row", "series": ["Adatoms on Si(100)-(2×1), with one OH and one H on each dimer, and every OH on the same side of the row, in which the adatom changes"], "substrate": "The cell has H₂₄O₄Si₅₆ and one adatom, in 10.87 × 10.87 Å at 90°, and is 26.5 Å high. The slab was cut from the bulk crystal, with 7 atomic layers and an H-capped back. The lowest 2 layers and their H are held. The best arrangements from annealing with the learned potential PET-MAD-S were at most 0.01 eV lower in DFT. Its lattice constants are r²SCAN+rVV10's. The clean slab was relaxed in each semilocal method, also from one random shake, which found nothing lower by over 0.02 eV.", "method": {"r²SCAN+rVV10": "Plane-wave PAW in the DFT code, with a cutoff of 570 eV (the middle of a smooth one), 2 × 2 k-points shifted off Γ, Gaussian smearing of 0.01 eV extrapolated to zero, and a dipole correction. Spin is collinear, with a free moment. Each site and saddle is converged to 0.03 eV/Å on DFT's own forces, and each saddle's DFT curvature along its path is negative or nearly zero, unless a doubt says otherwise. Forces had an SCF tolerance of 1e-6 eV an atom, which is looser than the default. Each energy had the default, and the program's search for lower electronic states.", "rev-vdW-DF2": "Converged in the same way in the same cell, with a cutoff of 510 eV. r²SCAN+rVV10's points didn't give its barriers, so it had a search of its own, from those paths.", "PBEsol": "Converged in the same way in the same cell, with a cutoff of 510 eV. r²SCAN+rVV10's points didn't give its barriers, so it had a search of its own, from those paths.", "HSE06+D3(BJ)": "Single points on r²SCAN+rVV10's structures, at 510 eV, with the search for lower electronic states. D3 has its published weights, under which its coefficients can jump along a path, so the barriers are HSE06's without it. Only each route's highest saddle was repeated.", "search": "The learned potential PET-MAD-S v1.6.0, corrected to this case's 395 r²SCAN+rVV10 points, proposed the structures. From 25 unlike places it found 10 sites and traced 68 paths between sites. Exchange with the surface's atoms isn't covered. Every energy here is DFT's, but which sites a saddle joins, and the stability of each point in other directions, rest on that corrected potential. Two uncorrected potentials also relaxed starts on and between the surface's caps. DFT tried 4 proposals of theirs, which gave no site under the lowest until then. One more round let routes stop at minima beneath the surface that lie above the lowest site, and gave no clearly lower route on the corrected potential.", "left_out": "The energies have no zero-point or thermal part, and no spin–orbit coupling. The cell is neutral, and the surface has no defects but those named."}, "known_errors": ["Against 87 measured barriers on flat faces, mostly of metals, r²SCAN+rVV10's median error is 26% (0.08 eV), more often too high than too low, which misses our mark of 20%. Between cases that share an adatom or a substrate and differ by over 0.1 eV, it has the right order in 169 of 186 pairs, with a mean error of 47% of the mean difference. The measurements have errors too, and those of different laboratories sometimes differ severalfold. Only 9 of them aren't on metals (Ge(001), Si(001), TiO2(110), graphene), and there the median error is 31% (0.09 eV), or 26% in PBEsol.", "Against 26 measured adsorption energies of metal atoms, nearly all on metals, r²SCAN+rVV10's median error is 26% (0.53 eV; always guessing the measured median gives 15%), and it binds too strongly in 21. That misses our mark of 10%.", "A harder search from other starts, begun on another potential, was made for 19 random cases of this sort (4 slower ones, on the less symmetric faces above all, had not ended, and may do worse). It changed 1 of 18 barriers by over 0.03 eV (+0.12 eV), and 3 more had a value in only one of the searches. Rearranged structures are only met by chance, and it met one over 0.1 eV below the usual search's lowest in 4 of those cases. In one its lowest site was 0.1 eV (3%) lower.", "Thicker or wider slabs of this sort weren't tried with an adatom."], "meanings": "An adsorption energy is from the clean slab and the free atom, and is negative where the atom binds. A barrier for hopping is the highest saddle on the lowest route that was found from the adatom's lowest site to a copy of it, less that site's energy. A structure counts as rearranged, and not as a site, if an atom of the slab has left its place, or if the adatom lies over 2 Å below where it would touch the slab from above (by covalent radii). The capping O isn't counted in that height, so a site may lie between the caps or under them. At a site no such O has come off the slab. Hydrogen isn't counted in that height, and at a site the hydrogens may have turned, and one may have left its atom, by up to 4.2 Å.", "doubts": ["Some of these results are doubtful; see the notes after them."], "energies_eV": {"barrier for hopping, in the easiest direction": {"rev-vdW-DF2": 0.459, "PBEsol": 0.434}, "barrier for hopping, in any other direction": {"r²SCAN+rVV10": 0.772, "rev-vdW-DF2": 0.561, "PBEsol": 0.895, "HSE06": 0.314}, "adsorption energy at the search's lowest site, which is only metastable": {"r²SCAN+rVV10": -0.883, "rev-vdW-DF2": -0.694, "PBEsol": -0.991, "HSE06+D3(BJ)": -0.767}, "adsorption energy in a structure with a surface bond to H opened": {"r²SCAN+rVV10": -2.338}}, "not_found": ["r²SCAN+rVV10 has no barrier for hopping in the easiest direction, as it didn't converge on a saddle at the top of the path."], "agreement_between_methods": ["The barrier for hopping spans 0.025 eV among these 2 methods, or 6% of their mean size.", "The adsorption energy spans 0.297 eV among these 4 methods, or 36% of their mean size.", "They agree on the sign of each energy that more than one of them gives."], "rates_per_second": {"about": "At 25, 100, 250 and 400 °C, for crossing one copy of that saddle from the site that its barrier counts from, by transition-state theory with no tunnelling or recrossing. The prefactors haven't been checked against measurements, and an error of 0.1 eV in a barrier changes a rate 49-fold at 25 °C and 5.6-fold at 400 °C.", "hopping, in the easiest direction": {"prefactor": "6.2e12, 7.8e12, 1.1e13, 1.4e13 (assumed to be kT/h, so these rates may be tenfold off or more)", "rev-vdW-DF2": "1.1e5, 4.9e6, 4.1e8, 5.1e9", "PBEsol": "2.9e5, 1.1e7, 7.2e8, 7.9e9", "fastest_over_slowest": "2.6, 2.2, 1.7, 1.5"}, "hopping, in any other direction": {"prefactor": "6.2e12, 7.8e12, 1.1e13, 1.4e13 (assumed to be kT/h, so these rates may be tenfold off or more)", "r²SCAN+rVV10": "5.5e-1, 2.9e2, 4.0e5, 2.3e7", "rev-vdW-DF2": "2.0e3, 2.1e5, 4.3e7, 8.8e8", "PBEsol": "4.6e-3, 6.4e0, 2.6e4, 2.8e6", "HSE06": "3.1e7, 4.5e8, 1.0e10, 6.3e10", "fastest_over_slowest": "6.6e9, 7.0e7, 4.0e5, 2.2e4"}}, "routes_in_r²SCAN+rVV10": {"barrier for hopping, in any other direction": "The route runs across the dimer rows. On the corrected potential the route has 6 moves, of 0.1, 3.0, 5.2, 0.1, 0.7 and 0.1 Å, and advances by (5.4, -5.5) Å. A move of under 0.3 Å is the surface's own rearrangement, such as a dimer's flip."}, "sites_and_saddles_in_r²SCAN+rVV10": {"lowest site": {"nearest_neighbours_A": "1 O at 2.04, 1 O at 2.05, 1 H at 2.77, 1 H at 2.79, 1 Si at 2.90", "height_over_the_clean_slab's_outermost_atom_A": -0.75, "most_displaced_atom_of_the_slab_but_any_H_that_keeps_its_bond": "O, by 0.39 Å", "adatom's_Hirshfeld_moment_muB": 0.51, "cell's_moment_muB": 1.0, "highest_filled_and_lowest_empty_level_at_the_sampled_k_points_from_the_vacuum_eV": {"HSE06+D3(BJ)": [-3.13, -2.88]}, "atoms_around_the_adatom_A": "Mg 0.00 0.00 0.00; O -0.37 -2.01 0.13; O 2.01 0.39 0.12; H 2.49 1.05 0.64; H -0.94 -2.53 0.70; Si 0.90 -0.91 -2.60; Si 2.72 0.01 -1.43; Si -0.01 -2.73 -1.43; H -0.66 3.41 0.14; H -3.43 0.65 0.12; Si -1.95 1.94 -2.44; Si -0.55 0.55 -3.78; Si -1.05 3.76 -1.27; Si -3.77 1.03 -1.29"}, "saddle of the hop in another direction": {"energy_over_the_lowest_site_eV": 0.772, "nearest_neighbours_A": "1 H at 3.09, 1 H at 3.21", "height_over_the_clean_slab's_outermost_atom_A": 1.84, "most_displaced_atom_of_the_slab_but_any_H_that_keeps_its_bond": "O, by 0.05 Å", "adatom's_Bader_charge_e": 0.07, "adatom's_Hirshfeld_moment_muB": 0.0, "highest_filled_and_lowest_empty_level_at_the_sampled_k_points_from_the_vacuum_eV": {"r²SCAN+rVV10": [-4.68, -3.49], "HSE06+D3(BJ)": [-4.91, -3.34]}, "adatom's_rough_share_of_the_motion_along_the_path": 0.97, "atoms_around_the_adatom_A": "Mg 0.00 0.00 0.00; H 1.12 1.49 -2.47; H -1.62 -1.26 -2.47; Si 0.75 1.85 -3.87; H 1.74 -3.62 -1.82; Si -1.98 -0.88 -3.87; H -3.68 1.76 -1.80"}, "other site 1": {"energy_over_the_lowest_site_eV": 0.031, "nearest_neighbours_A": "2 O at 2.05, 2 H at 2.77, 1 Si at 2.88", "height_over_the_clean_slab's_outermost_atom_A": -0.82, "most_displaced_atom_of_the_slab_but_any_H_that_keeps_its_bond": "O, by 0.40 Å", "adatom's_Hirshfeld_moment_muB": 0.49, "cell's_moment_muB": 1.0, "atoms_around_the_adatom_A": "Mg 0.00 0.00 0.00; O 2.01 0.38 0.18; O -0.37 -2.01 0.18; H -1.07 -2.47 0.67; H 2.47 1.04 0.70; Si 0.96 -0.94 -2.55; Si 0.03 -2.75 -1.36; Si 2.76 -0.02 -1.36; H -3.39 0.62 0.22; H -0.60 3.41 0.21; Si -1.89 1.89 -2.35; Si -0.50 0.51 -3.71; Si -0.98 3.72 -1.22; Si -3.73 1.01 -1.19"}, "other site 2": {"energy_over_the_lowest_site_eV": 0.033, "nearest_neighbours_A": "2 O at 2.05, 1 H at 2.76, 1 H at 2.77, 1 Si at 2.90", "height_over_the_clean_slab's_outermost_atom_A": -0.77, "most_displaced_atom_of_the_slab_but_any_H_that_keeps_its_bond": "O, by 0.40 Å", "adatom's_Hirshfeld_moment_muB": 0.51, "cell's_moment_muB": 1.0, "atoms_around_the_adatom_A": "Mg 0.00 0.00 0.00; O 2.01 0.37 0.14; O -0.39 -2.01 0.14; H -1.09 -2.45 0.64; H 2.49 1.01 0.67; Si 0.91 -0.94 -2.59; Si 2.73 -0.02 -1.41; Si 0.00 -2.75 -1.41; H -0.65 3.40 0.14; H -3.42 0.63 0.16; Si -1.93 1.89 -2.42; Si -0.54 0.51 -3.77; Si -1.02 3.72 -1.28; Si -3.77 1.01 -1.25"}, "structure with a surface bond to H opened": {"found": "Apart from the search, by a relaxation that began with the atom inside such a bond. Here one O–H bond has gone from 0.96 to 3.39 Å, with that H 1.71 Å from the adatom.", "nearest_neighbours_A": "1 H at 1.71, 1 O at 1.87, 1 O at 2.07", "height_over_the_clean_slab's_outermost_atom_A": 0.44, "most_displaced_atom_of_the_slab_but_any_H_that_keeps_its_bond": "H, by 2.81 Å, with its neighbours 1 Mg at 1.71 Å", "atoms_around_the_adatom_A": "Mg 0.00 0.00 0.00; H -0.29 0.94 1.40; O -0.62 -1.52 -0.91; O 1.63 0.81 -0.98; H 2.09 1.49 -0.47; Si -0.37 -2.12 -2.38; Si 2.28 0.49 -2.55; Si 0.51 -0.44 -3.78; H -3.75 1.17 -1.06; H -1.04 3.88 -1.06"}}, "in_the_other_searches": {"rev-vdW-DF2": {"lowest site": {"nearest_neighbours_A": "1 O at 2.13, 1 O at 2.14, 1 H at 2.87, 1 H at 2.89, 1 Si at 2.94", "size_of_the_adatom's_moment_muB": 0.0}, "saddle of the easiest hop": {"nearest_neighbours_A": "1 O at 2.13", "size_of_the_adatom's_moment_muB": 0.0}}, "PBEsol": {"lowest site": {"nearest_neighbours_A": "2 O at 2.11, 1 Si at 2.82, 1 H at 2.85, 1 H at 2.87, 1 Si at 3.08", "size_of_the_adatom's_moment_muB": 0.0}, "saddle of the easiest hop": {"nearest_neighbours_A": "1 O at 2.15, 1 H at 2.52, 1 H at 2.69, 1 Si at 2.80, 1 Si at 2.93, 1 Si at 3.03, 1 Si at 3.09", "size_of_the_adatom's_moment_muB": 0.0}}}, "clean_surface": {"band_edges_on_a_Γ_centred_2x2_mesh_from_the_vacuum_eV": {"r²SCAN+rVV10": [-4.86, -3.55], "HSE06+D3(BJ)": [-5.15, -3.41]}, "the_same_at_the_k_points_of_the_adatom's_runs,_which_can_miss_the_edges": {"r²SCAN+rVV10": [-4.92, -3.38], "HSE06+D3(BJ)": [-5.21, -3.23]}}, "free_atom": {"moment_muB": {"r²SCAN+rVV10": 0.0, "rev-vdW-DF2": 0.0, "PBEsol": 0.0, "HSE06+D3(BJ)": 0.0}}, "notes_on_the_results": {"doubts": ["The search's lowest site opens no bond of the surface's caps. A separate start, with the atom inside one of the surface's bonds to H, ended with one O–H bond open, 1.45 eV lower in r²SCAN+rVV10. So any barriers are those of a metastable adatom, and the barrier to that reaction wasn't calculated.", "The search in r²SCAN+rVV10 and rev-vdW-DF2 ended with a site or path that DFT hadn't converged and that might change a barrier.", "In r²SCAN+rVV10 the lowest site, other site 1 and other site 2 have partly filled or nearly touching levels, so the energy and moment there may depend on the cell and the k-mesh, and no polaron was sought."]}, "run_times": ["r²SCAN+rVV10 relaxation of a clean slab (84 atoms): 84 s on 16 vCPUs (AMD EPYC).", "search for sites and paths on the learned potential PET-MAD-S v1.6.0 (85 atoms): 1,925 s on 8 vCPUs (Intel Xeon).", "r²SCAN+rVV10 single points that steer the search in the DFT code, 101 runs (85 atoms): 25 to 639 s each on 16 vCPUs (AMD EPYC, AMD EPYC 9755, Intel Xeon, Intel Xeon 6975P-C).", "search for sites and paths on the learned potential PET-MAD-S v1.6.0, corrected to the DFT points so far, 15 runs (85 atoms): 1,667 to 5,386 s each on 16 vCPUs (AMD EPYC, Intel Xeon).", "r²SCAN+rVV10 points that settle a minimum, and its search for lower states, in the DFT code, 4 runs (85 atoms): 345 to 1,051 s each on 16 vCPUs (AMD EPYC, Intel Xeon).", "r²SCAN+rVV10 points that settle a saddle, and its search for lower states, in the DFT code, 16 runs (85 atoms): 145 to 1,161 s each on 16 vCPUs (AMD EPYC, Intel Xeon).", "search for sites between the caps, on the learned potential PET-MAD-S v1.6.0 (85 atoms): 228 s on 16 vCPUs (AMD EPYC).", "search for sites between the caps, on the learned potential PET-OMat-S v1.0.0 (85 atoms): 204 s on 16 vCPUs (AMD EPYC).", "r²SCAN+rVV10 single points that steer the search in the DFT code, 19 runs (85 atoms): 9 to 22 s each on one H100.", "r²SCAN+rVV10 points that settle a saddle, and its search for lower states, in the DFT code, 7 runs (85 atoms): 33 to 71 s each on one H100.", "r²SCAN+rVV10 single point of a clean slab, with the search for lower states, in the DFT code (84 atoms): 50 s on 16 vCPUs (AMD EPYC).", "r²SCAN+rVV10 states of a free atom in the DFT code (1 atoms): 65 s on 8 vCPUs (AMD EPYC).", "r²SCAN+rVV10 single point of a clean slab, for its band edges, in the DFT code (84 atoms): 11 s on one H200.", "r²SCAN+rVV10 points that settle a minimum, and its search for lower states, in the DFT code, 2 runs (85 atoms): 45 to 55 s each on one H100.", "r²SCAN+rVV10 single points for the adatom's vibrations in the DFT code, 2 runs (85 atoms): 28 to 29 s each on one H100.", "rev-vdW-DF2 relaxation of a clean slab, 2 runs (84 atoms): 27 to 84 s each on 16 vCPUs (AMD EPYC).", "rev-vdW-DF2 single point of a clean slab, with the search for lower states, in the DFT code (84 atoms): 55 s on 16 vCPUs (AMD EPYC).", "rev-vdW-DF2 states of a free atom in the DFT code (1 atoms): 17 s on 8 vCPUs (AMD EPYC).", "rev-vdW-DF2 points that settle a minimum, and its search for lower states, in the DFT code, 5 runs (85 atoms): 27 to 100 s each on one H100.", "rev-vdW-DF2 points that settle a saddle, and its search for lower states, in the DFT code, 20 runs (85 atoms): 26 to 173 s each on one H100.", "rev-vdW-DF2 single points that steer the search in the DFT code, 65 runs (85 atoms): 9 to 19 s each on one H100.", "search for sites and paths on the learned potential PET-OMat-S v1.0.0, corrected to the DFT points so far, 29 runs (85 atoms): 452 to 4,098 s each on 16 vCPUs (AMD EPYC, Intel Xeon).", "PBEsol relaxation of a clean slab, 2 runs (84 atoms): 25 to 59 s each on 16 vCPUs (AMD EPYC, Intel Xeon).", "PBEsol single point of a clean slab, with the search for lower states, in the DFT code (84 atoms): 62 s on 16 vCPUs (AMD EPYC).", "PBEsol states of a free atom in the DFT code (1 atoms): 8 s on 8 vCPUs (AMD EPYC).", "PBEsol points that settle a minimum, and its search for lower states, in the DFT code, 7 runs (85 atoms): 24 to 70 s each on one H100.", "PBEsol points that settle a saddle, and its search for lower states, in the DFT code, 35 runs (85 atoms): 26 to 66 s each on one H100.", "PBEsol single points that steer the search in the DFT code, 130 runs (85 atoms): 9 to 26 s each on one H100.", "HSE06+D3(BJ) single point of a clean slab, with the search for lower states, in the DFT code (84 atoms): 31 s on one H100.", "HSE06+D3(BJ) states of a free atom in the DFT code (1 atoms): 50 s on 8 vCPUs (AMD EPYC 9755).", "HSE06+D3(BJ) single point of a clean slab, for its band edges, in the DFT code (84 atoms): 13 s on one H100.", "HSE06+D3(BJ) single points, with the search for lower states, in the DFT code (85 atoms): 53 s on one H100."]}